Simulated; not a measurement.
{"series": "added Cl, on bare Mo(110)", "what_changes": "the coverage", "about": "These values are gathered from the members' own records, and the series may have further members that aren't given here. A pair of members is compared in the methods that have both. The methods disagree on it if two put it in opposite orders, each by more than any stated margin, and it's otherwise too close to tell if one is within that margin. Signs are counted likewise. A percentage is null where the mean size is within the margin. Agreement between methods doesn't show that they're right.", "quantities": [{"quantity": "the mean energy of 1/2 Cl₂(g) → Cl(surface), in eV", "methods_and_checks": ["r²SCAN+rVV10, on the lowest structures that a search on learned potentials and DFT's relaxations found. A mean or a change counts from the starting surface. RPBE and rev-vdW-DF2 are single points on the r²SCAN+rVV10 structures and lattice, and of those only rev-vdW-DF2 has dispersion. The cell keeps the untreated lattice, so a modified layer can be strained. Energies have no zero-point, thermal or spin–orbit terms, and none is a barrier. Against measurements, r²SCAN+rVV10 overbound atoms on metals by a mean 12% of their bonds (28% for halogens), where RPBE erred by 5%, and its shifts of levels were off by 38%. Both missed our marks."], "members": [{"member": "1.2 per nm², or 1/12 for each (1×1) cell of the unreconstructed face", "note": "The added atoms lie on the surface, and break none of its back bonds.", "r²SCAN+rVV10": -3.27, "RPBE": -2.54, "rev-vdW-DF2": -3.01}, {"member": "3.6 per nm², or 1/4 for each (1×1) cell of the unreconstructed face", "note": "The added atoms lie on the surface, and break none of its back bonds.", "r²SCAN+rVV10": -3.29, "RPBE": -2.56, "rev-vdW-DF2": -3.03}, {"member": "4.8 per nm², or 1/3 for each (1×1) cell of the unreconstructed face", "note": "The added atoms lie on the surface, and break none of its back bonds.", "r²SCAN+rVV10": -3.27, "RPBE": -2.52, "rev-vdW-DF2": -3.01}, {"member": "7.2 per nm², or 1/2 for each (1×1) cell of the unreconstructed face", "note": "The added atoms lie on the surface, and break none of its back bonds.", "r²SCAN+rVV10": -3.14, "RPBE": -2.38, "rev-vdW-DF2": -2.89}, {"member": "10.7 per nm², or 3/4 for each (1×1) cell of the unreconstructed face", "note": "The added atoms lie on the surface, and break none of its back bonds.", "r²SCAN+rVV10": -2.72, "RPBE": -1.93, "rev-vdW-DF2": -2.5}, {"member": "14.3 per nm², or 1 for each (1×1) cell of the unreconstructed face", "note": "Back bonds broken in the cell: 6. Added atoms that lie beneath a neighbour: 2. Atoms other than H, N, O, S and halogens that lie over 1.2 Å from the starting places that they best match: 1 Mo (up to 6.8 Å; 1 lifted by over 1.5 Å, and at most 4.8). A lifted Mo is in a nearly free MoCl₄ molecule, as its one bond to the rest is 2.77 Å long, against 2.25 for its shortest.", "r²SCAN+rVV10": -2.36, "RPBE": -1.71, "rev-vdW-DF2": -2.12}], "agreement": {"margin": 0.03, "all methods": {"on_each_member's_sign": {"agree": 6, "disagree": 0}, "on_each_pair's_order": {"agree": 12, "disagree": 0, "too_close_to_tell": 3}}, "RPBE against r²SCAN+rVV10": {"on_each_member's_sign": {"agree": 6, "disagree": 0}, "on_each_pair's_order": {"agree": 12, "disagree": 0, "too_close_to_tell": 3}, "mean_difference": 0.735, "mean_absolute_difference_as_percent_of_the_mean_size": 24.4, "mean_absolute_difference_in_changes_between_members_as_percent_of_their_mean_size": 12.6}, "rev-vdW-DF2 against r²SCAN+rVV10": {"on_each_member's_sign": {"agree": 6, "disagree": 0}, "on_each_pair's_order": {"agree": 12, "disagree": 0, "too_close_to_tell": 3}, "mean_difference": 0.248, "mean_absolute_difference_as_percent_of_the_mean_size": 8.3, "mean_absolute_difference_in_changes_between_members_as_percent_of_their_mean_size": 4.2}}}, {"quantity": "the change of the work function, in eV", "methods_and_checks": [{"for": ["1.2 per nm², or 1/12 for each (1×1) cell of the unreconstructed face", "3.6 per nm², or 1/4 for each (1×1) cell of the unreconstructed face", "4.8 per nm², or 1/3 for each (1×1) cell of the unreconstructed face", "7.2 per nm², or 1/2 for each (1×1) cell of the unreconstructed face", "10.7 per nm², or 3/4 for each (1×1) cell of the unreconstructed face"], "about": "r²SCAN+rVV10, on the lowest structures that a search on learned potentials and DFT's relaxations found. A mean or a change counts from the starting surface. RPBE and rev-vdW-DF2 are single points on the r²SCAN+rVV10 structures and lattice, and of those only rev-vdW-DF2 has dispersion. The cell keeps the untreated lattice, so a modified layer can be strained. Energies have no zero-point, thermal or spin–orbit terms, and none is a barrier. Against measurements, r²SCAN+rVV10 overbound atoms on metals by a mean 12% of their bonds (28% for halogens), where RPBE erred by 5%, and its shifts of levels were off by 38%. Both missed our marks."}, {"for": ["14.3 per nm², or 1 for each (1×1) cell of the unreconstructed face"], "about": "r²SCAN+rVV10, on the lowest structures that a search on learned potentials and DFT's relaxations found. A mean or a change counts from the starting surface. RPBE and rev-vdW-DF2 are single points on the r²SCAN+rVV10 structures and lattice, and of those only rev-vdW-DF2 has dispersion. The cell keeps the untreated lattice, so a modified layer can be strained. Energies have no zero-point, thermal or spin–orbit terms, and none is a barrier. Against measurements, r²SCAN+rVV10 overbound atoms on metals by a mean 12% of their bonds (28% for halogens), where RPBE erred by 5%, and its shifts of levels were off by 38%. Both missed our marks. A rebuilt layer's shift of levels depends on the structure that its search ended in, which all the methods share. In 76 such layers a second search moved it by a mean 22% (0.24 eV) in r²SCAN+rVV10, and by up to 2 eV, with a change of sign. It moved 78 plain overlayers' shifts by a mean 4%, and seven of those by 0.05 to 0.5 eV."}], "members": [{"member": "1.2 per nm², or 1/12 for each (1×1) cell of the unreconstructed face", "r²SCAN+rVV10": -0.06, "RPBE": -0.03, "rev-vdW-DF2": -0.05}, {"member": "3.6 per nm², or 1/4 for each (1×1) cell of the unreconstructed face", "r²SCAN+rVV10": -0.12, "RPBE": -0.06, "rev-vdW-DF2": -0.11}, {"member": "4.8 per nm², or 1/3 for each (1×1) cell of the unreconstructed face", "r²SCAN+rVV10": -0.12, "RPBE": -0.05, "rev-vdW-DF2": -0.12}, {"member": "7.2 per nm², or 1/2 for each (1×1) cell of the unreconstructed face", "r²SCAN+rVV10": -0.1, "RPBE": -0.02, "rev-vdW-DF2": -0.1}, {"member": "10.7 per nm², or 3/4 for each (1×1) cell of the unreconstructed face", "r²SCAN+rVV10": 0.68, "RPBE": 0.68, "rev-vdW-DF2": 0.6}, {"member": "14.3 per nm², or 1 for each (1×1) cell of the unreconstructed face", "r²SCAN+rVV10": 0.89, "RPBE": 0.94, "rev-vdW-DF2": 0.78}], "agreement": {"margin": 0.03, "all methods": {"on_each_member's_sign": {"agree": 4, "disagree": 0, "too_close_to_tell": 2}, "on_each_pair's_order": {"agree": 9, "disagree": 0, "too_close_to_tell": 6}}, "RPBE against r²SCAN+rVV10": {"on_each_member's_sign": {"agree": 4, "disagree": 0, "too_close_to_tell": 2}, "on_each_pair's_order": {"agree": 9, "disagree": 0, "too_close_to_tell": 6}, "mean_difference": 0.0483, "mean_absolute_difference_as_percent_of_the_mean_size": 14.7, "mean_absolute_difference_in_changes_between_members_as_percent_of_their_mean_size": 7.1}, "rev-vdW-DF2 against r²SCAN+rVV10": {"on_each_member's_sign": {"agree": 6, "disagree": 0}, "on_each_pair's_order": {"agree": 12, "disagree": 0, "too_close_to_tell": 3}, "mean_difference": -0.0283, "mean_absolute_difference_as_percent_of_the_mean_size": 10.7, "mean_absolute_difference_in_changes_between_members_as_percent_of_their_mean_size": 11.6}}}, {"quantity": "the energy to take off Mo(g), in eV", "methods_and_checks": ["r²SCAN+rVV10. Each value is one local removal from the lowest structure that a search found, with ligands from within 5 Å. What stays behind was only relaxed, so a value is an upper bound, and can jump by several eV between members with the atom that was within reach and how well its hole heals. All the methods share those structures, so their agreement doesn't make such a jump a trend in etching. None has been checked against a measurement. RPBE and rev-vdW-DF2 are single points on the r²SCAN+rVV10 structures and lattice, and of those only rev-vdW-DF2 has dispersion. The cell keeps the untreated lattice, so a modified layer can be strained. Energies have no zero-point, thermal or spin–orbit terms, and none is a barrier."], "members": [{"member": "1.2 per nm², or 1/12 for each (1×1) cell of the unreconstructed face", "note": "Bonds cut: 6 Mo–Mo and 1 Mo–Cl.", "r²SCAN+rVV10": 7.25, "RPBE": 6.74, "rev-vdW-DF2": 7.94}, {"member": "3.6 per nm², or 1/4 for each (1×1) cell of the unreconstructed face", "note": "Bonds cut: 6 Mo–Mo and 1 Mo–Cl.", "r²SCAN+rVV10": 6.94, "RPBE": 6.39, "rev-vdW-DF2": 7.68}, {"member": "4.8 per nm², or 1/3 for each (1×1) cell of the unreconstructed face", "note": "Bonds cut: 6 Mo–Mo and 1 Mo–Cl.", "r²SCAN+rVV10": 6.9, "RPBE": 6.37, "rev-vdW-DF2": 7.64}, {"member": "7.2 per nm², or 1/2 for each (1×1) cell of the unreconstructed face", "note": "Bonds cut: 6 Mo–Mo and 1 Mo–Cl.", "r²SCAN+rVV10": 6.86, "RPBE": 6.22, "rev-vdW-DF2": 7.59}], "agreement": {"margin": 0.03, "all methods": {"on_each_member's_sign": {"agree": 4, "disagree": 0}, "on_each_pair's_order": {"agree": 5, "disagree": 0, "too_close_to_tell": 1}}, "RPBE against r²SCAN+rVV10": {"on_each_member's_sign": {"agree": 4, "disagree": 0}, "on_each_pair's_order": {"agree": 5, "disagree": 0, "too_close_to_tell": 1}, "mean_difference": -0.558, "mean_absolute_difference_as_percent_of_the_mean_size": 8.0, "mean_absolute_difference_in_changes_between_members_as_percent_of_their_mean_size": 33.9}, "rev-vdW-DF2 against r²SCAN+rVV10": {"on_each_member's_sign": {"agree": 4, "disagree": 0}, "on_each_pair's_order": {"agree": 6, "disagree": 0}, "mean_difference": 0.725, "mean_absolute_difference_as_percent_of_the_mean_size": 10.4, "mean_absolute_difference_in_changes_between_members_as_percent_of_their_mean_size": 13.2}}}, {"quantity": "the energy to take off MoCl₄(g), in eV", "methods_and_checks": ["r²SCAN+rVV10. Each value is one local removal from the lowest structure that a search found, with ligands from within 5 Å. What stays behind was only relaxed, so a value is an upper bound, and can jump by several eV between members with the atom that was within reach and how well its hole heals. All the methods share those structures, so their agreement doesn't make such a jump a trend in etching. None has been checked against a measurement. RPBE and rev-vdW-DF2 are single points on the r²SCAN+rVV10 structures and lattice, and of those only rev-vdW-DF2 has dispersion. The cell keeps the untreated lattice, so a modified layer can be strained. Energies have no zero-point, thermal or spin–orbit terms, and none is a barrier."], "members": [{"member": "4.8 per nm², or 1/3 for each (1×1) cell of the unreconstructed face", "note": "Bonds cut: 6 Mo–Mo and 11 Mo–Cl. It had 1 of its 4 ligands, and took 3 from other atoms.", "r²SCAN+rVV10": 10.03, "RPBE": 7.2, "rev-vdW-DF2": 9.61}, {"member": "7.2 per nm², or 1/2 for each (1×1) cell of the unreconstructed face", "note": "Bonds cut: 6 Mo–Mo and 10 Mo–Cl. It had 2 of its 4 ligands, and took 2 from other atoms.", "r²SCAN+rVV10": 9.26, "RPBE": 6.3, "rev-vdW-DF2": 8.89}, {"member": "10.7 per nm², or 3/4 for each (1×1) cell of the unreconstructed face", "note": "Bonds cut: 6 Mo–Mo and 5 Mo–Cl. It had 1 of its 4 ligands, and took 3 from other atoms.", "r²SCAN+rVV10": 4.86, "RPBE": 1.63, "rev-vdW-DF2": 4.85}, {"member": "14.3 per nm², or 1 for each (1×1) cell of the unreconstructed face", "note": "Bonds cut: 1 Mo–Cl. It had 4 of its 4 ligands already.", "r²SCAN+rVV10": 0.61, "RPBE": -0.53, "rev-vdW-DF2": 0.51}], "agreement": {"margin": 0.03, "all methods": {"on_each_member's_sign": {"agree": 3, "disagree": 1}, "on_each_pair's_order": {"agree": 6, "disagree": 0}}, "RPBE against r²SCAN+rVV10": {"on_each_member's_sign": {"agree": 3, "disagree": 1}, "on_each_pair's_order": {"agree": 6, "disagree": 0}, "mean_difference": -2.54, "mean_absolute_difference_as_percent_of_the_mean_size": 41.0, "mean_absolute_difference_in_changes_between_members_as_percent_of_their_mean_size": 19.6}, "rev-vdW-DF2 against r²SCAN+rVV10": {"on_each_member's_sign": {"agree": 4, "disagree": 0}, "on_each_pair's_order": {"agree": 6, "disagree": 0}, "mean_difference": -0.225, "mean_absolute_difference_as_percent_of_the_mean_size": 3.6, "mean_absolute_difference_in_changes_between_members_as_percent_of_their_mean_size": 4.6}}}, {"quantity": "the energy to take off MoCl₅(g), in eV", "methods_and_checks": ["r²SCAN+rVV10. Each value is one local removal from the lowest structure that a search found, with ligands from within 5 Å. What stays behind was only relaxed, so a value is an upper bound, and can jump by several eV between members with the atom that was within reach and how well its hole heals. All the methods share those structures, so their agreement doesn't make such a jump a trend in etching. None has been checked against a measurement. RPBE and rev-vdW-DF2 are single points on the r²SCAN+rVV10 structures and lattice, and of those only rev-vdW-DF2 has dispersion. The cell keeps the untreated lattice, so a modified layer can be strained. Energies have no zero-point, thermal or spin–orbit terms, and none is a barrier."], "members": [{"member": "7.2 per nm², or 1/2 for each (1×1) cell of the unreconstructed face", "note": "Bonds cut: 6 Mo–Mo and 14 Mo–Cl. It had 1 of its 5 ligands, and took 4 from other atoms. With the rest in its lowest known form it would be 11.26 eV in r²SCAN+rVV10.", "r²SCAN+rVV10": 11.64, "RPBE": 8.14, "rev-vdW-DF2": 10.83}, {"member": "10.7 per nm², or 3/4 for each (1×1) cell of the unreconstructed face", "note": "Bonds cut: 6 Mo–Mo and 8 Mo–Cl. It had 1 of its 5 ligands, and took 4 from other atoms. With the rest in its lowest known form it would be 6.79 eV in r²SCAN+rVV10.", "r²SCAN+rVV10": 7.59, "RPBE": 3.73, "rev-vdW-DF2": 7.11}, {"member": "14.3 per nm², or 1 for each (1×1) cell of the unreconstructed face", "note": "Bonds cut: 3 Mo–Cl. It had 5 of its 5 ligands already.", "r²SCAN+rVV10": 1.98, "RPBE": 0.13, "rev-vdW-DF2": 1.52}], "agreement": {"margin": 0.03, "all methods": {"on_each_member's_sign": {"agree": 3, "disagree": 0}, "on_each_pair's_order": {"agree": 3, "disagree": 0}}, "RPBE against r²SCAN+rVV10": {"on_each_member's_sign": {"agree": 3, "disagree": 0}, "on_each_pair's_order": {"agree": 3, "disagree": 0}, "mean_difference": -3.07, "mean_absolute_difference_as_percent_of_the_mean_size": 43.4, "mean_absolute_difference_in_changes_between_members_as_percent_of_their_mean_size": 20.8}, "rev-vdW-DF2 against r²SCAN+rVV10": {"on_each_member's_sign": {"agree": 3, "disagree": 0}, "on_each_pair's_order": {"agree": 3, "disagree": 0}, "mean_difference": -0.583, "mean_absolute_difference_as_percent_of_the_mean_size": 8.3, "mean_absolute_difference_in_changes_between_members_as_percent_of_their_mean_size": 3.6}}}]}